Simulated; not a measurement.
{"formula": "MgGaRhO4", "space_group": "P4_122", "property": "refractive index and optical absorption", "method": {"name": "r²SCAN by independent particles, moved to HSE06's gap, without excitons, local fields, phonons or spin–orbit coupling", "program": "dft", "known_error": "In our tests on 54 crystals with direct gaps over 1.2 eV, it missed the refractive index measured below the gap by 3% on average, while Abbe numbers were about a quarter too high, and absorption near the edge was often only half the measured."}, "notes": ["If this gap lies between the filled and the empty d levels of Rh, excitations within that shell can absorb light far below it.", "The onsets share the error of HSE06's gap. In our tests on 13 compounds of Ru, Rh or Os without moments, to which it gave under 2.3 eV, HSE06's gap was always wider than the measured one, by 0.35 eV on average.", "The remaining notes are on the crystal's structure and ground state.", "In our tests on compounds of Rh, Ir, Pd, Pt or Au with oxygen or a halogen, the gap in r²SCAN was typically 30 to 50% narrower than HSE06's, which may itself be too wide."], "caution": "The crystal's structure or ground state is in some doubt; see the notes after the results.", "values": {"refractive_index_at_long_wavelengths": 2.05, "electronic_permittivity": 4.2, "refractive_index_at_589_nm": 2.1, "refractive_index_at_589_nm_by_polarisation": {"across c": 2.1, "along c": 2.11}, "birefringence_at_long_wavelengths": 0.01, "birefringence_at_589_nm": 0.014, "abbe_number": 28, "onset_of_direct_absorption_at_1_per_μm_eV": 3.96, "onset_above_band_gap_eV": 0.23, "onset_of_direct_absorption_at_10_per_μm_eV": 4.4, "direct_absorption_at_589_nm_per_μm": 0, "efficiency_of_an_ideal_solar_cell_0.5_μm_thick_by_direct_absorption_percent": 0.1}, "structure": {"cell": {"a": 5.971, "c": 8.437}, "sites": [["Mg", "4c", 0.2539, 0.2539, 0.375], ["Ga", "4a", 0, 0.2421, 0], ["Rh", "4b", 0.5, 0.2419, 0], ["O", "8d", 0.0144, 0.2426, 0.7632], ["O", "8d", 0.2429, 0.47, 0.992]], "relaxed_in": "r²SCAN", "starting_structure": "a calculated one from the Open Quantum Materials Database"}, "ground_state": {"method": "r²SCAN", "program": "dft", "energy_above_hull_meV_per_atom": 9, "magnetic_order": "none"}, "notes_on_the_results": {"notes": ["Every transition is moved up by 1.59 eV, which makes the least direct gap 3.73 eV, as in HSE06. That is also its band gap.", "The transition across r²SCAN's least direct gap, at M, is forbidden or nearly so: its Kane energy 2|p|²/m is under 0.01 eV. The first transition at that point whose mean Kane energy is 1 eV or more lies 2.89 eV higher.", "Some polarisation reaches 1 per μm at 3.94 eV, and at 4.20 eV all of them do, a spread of 0.26 eV. By axis, it is first reached at 3.94 eV across c and 4.20 eV along c.", "Up to 11 eV, the mean ε₂, smoothed by 0.1 eV, has peaks of 2.0 at 4.9 eV and 10 at 7.4 eV.", "The remaining notes are on the crystal's structure and ground state.", "The crystal lies 9 meV per atom above another structure of this formula, one from OQMD in space group P4_122 too but with its atoms arranged differently."]}, "run_times": {"this_property": ["HSE06 single point with band energies (28 atoms, 32 k-points, bands at 1 k-point): 39 s on 16 vCPUs (AMD EPYC).", "r²SCAN single point with independent-particle optics (28 atoms, 64 k-points, 220 bands, k·p interpolation between the k-points): 1.8 min on 4 vCPUs (AMD EPYC).", "r²SCAN single point with independent-particle optics (28 atoms, 64 k-points, 1 k-point for the optics, 58 empty bands): 39 s on 4 vCPUs (AMD EPYC).", "Together these used 20 vCPU-minutes."]}}